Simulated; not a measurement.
{"formula": "LiAg", "space_group": "Pm-3m", "property": "phonon spectrum", "method": {"name": "harmonic phonons by finite displacements in r²SCAN", "program": "The DFT code for the forces and phonopy 4.13 for the interpolation, with our own scripts for the force constants and sums", "known_error": "In our tests on crystals that r²SCAN makes metals without moments, the entropy at 298 K was typically 2% from the measured one and at worst 13% too low (13 crystals), the highest optical frequency at Γ, without any longitudinal shift, typically 4% and at worst 14% (14), and the zone's boundary wasn't tested."}, "notes": ["The force constants are from frozen waves at 6 distinct wavevectors, on a superlattice that is at least 10 Å across.", "The electrons are smeared by 0.15 eV, which weakens any anomaly that comes from the Fermi surface.", "The sums over the modes are given whether or not the crystal survives to each temperature, and leave out anharmonicity, thermal expansion and the electrons' part.", "The k-points can move a metal's low modes far: in our tests a denser mesh raised one by half in one metal, and made a large imaginary one real in another.", "An instability that the Fermi surface causes between the calculated wavevectors could be missed, as could a weak one to a uniform strain.", "The Debye temperature is that of a Debye spectrum with the same mean frequency, and can lie far from the usual one, which rests on the sound waves.", "The dispersion's lines are in the reciprocal axes of the conventional cell, and run from Γ up to the wave that doubles the primitive cell. A point with * is interpolated, which is least sure for the lowest branches, and can make a real mode imaginary.", "The remaining notes are on the crystal's structure and ground state.", "A real form can lie above another if it is made at high pressure or temperature. DFT can also misrank two forms, as r²SCAN puts rutile above anatase, and hcp Co above bcc."], "values": {"has_imaginary_modes": false, "highest_frequency_cm-1": 374, "optical_frequencies_at_gamma_cm-1": [323, 323, 323], "frequencies_at_zone_boundary_cm-1": {"M": [34, 34, 91, 278, 342, 342], "R": [84, 84, 84, 374, 374, 374], "X": [85, 86, 86, 315, 315, 363]}, "dispersion_cm-1": {"(ζ, 0, 0)": {"ζ = 0": [0, 0, 0, 323, 323, 323], "ζ = 1/8*": [29, 29, 38, 321, 321, 327], "ζ = 1/4*": [56, 56, 65, 317, 317, 340], "ζ = 3/8*": [78, 78, 80, 316, 316, 356], "ζ = 1/2": [85, 86, 86, 315, 315, 363]}, "(ζ, ζ, 0)": {"ζ = 0": [0, 0, 0, 323, 323, 323], "ζ = 1/8*": [4, 39, 61, 319, 323, 327], "ζ = 1/4": [19, 72, 81, 310, 329, 339], "ζ = 3/8*": [31, 60, 88, 291, 338, 344], "ζ = 1/2": [34, 34, 91, 278, 342, 342]}, "(ζ, ζ, ζ)": {"ζ = 0": [0, 0, 0, 323, 323, 323], "ζ = 1/8*": [29, 29, 72, 323, 323, 326], "ζ = 1/4*": [59, 59, 80, 328, 338, 338], "ζ = 3/8*": [75, 78, 78, 350, 363, 363], "ζ = 1/2": [84, 84, 84, 374, 374, 374]}}, "density_of_states": {"bin_width_cm-1": 20, "percent_of_modes": [1, 4, 11, 21, 13, 0, 0, 0, 0, 0, 0, 0, 0, 0, 2, 11, 16, 18, 3]}, "mean_frequency_cm-1": 200, "mean_frequency_by_element_cm-1": {"Li": 327, "Ag": 72}, "debye_temperature_of_the_mean_frequency_K": 383, "widest_gap_cm-1": 187, "branch_groups": [{"branches": 3, "range_cm-1": [0, 91], "kinetic_energy_percent": {"Ag": 98}}, {"branches": 3, "range_cm-1": [278, 374], "kinetic_energy_percent": {"Li": 98}}], "zero_point_energy_meV_per_atom": 37.1, "vibrational_free_energy_meV_per_atom": {"50 K": 36, "100 K": 30, "200 K": 8, "298 K": -23, "600 K": -162, "1000 K": -404}, "vibrational_entropy_J_per_K_mol_atoms": {"50 K": 6.9, "100 K": 14.8, "200 K": 26.7, "298 K": 35.2, "600 K": 51.7, "1000 K": 64.2}, "isochoric_heat_capacity_J_per_K_mol_atoms": {"50 K": 9.3, "100 K": 14.0, "200 K": 20.1, "298 K": 22.5, "600 K": 24.3, "1000 K": 24.7}, "isochoric_specific_heat_at_298_K_J_per_g_K": 0.391, "mean_on_site_force_constant_N_per_m": {"Li": 45, "Ag": 44}, "rms_displacement_along_one_axis_at_298_K_Å": {"Li": 0.174, "Ag": 0.17}, "rms_displacement_along_one_axis_at_0_K_Å": {"Li": 0.091, "Ag": 0.051}}, "structure": {"cell": {"a": 3.143}, "sites": [["Li", "1a", 0, 0, 0], ["Ag", "1b", 0.5, 0.5, 0.5]], "relaxed_in": "r²SCAN", "starting_structure": "a measured one from the Crystallography Open Database"}, "ground_state": {"method": "r²SCAN", "program": "dft", "energy_above_hull_meV_per_atom": 11, "magnetic_order": "none"}, "notes_on_the_results": {"notes": ["The zone's boundary is listed only where a wave doubles the cell. The softest mode there has 95% of its kinetic energy on Ag.", "The remaining notes are on the crystal's structure and ground state.", "The crystal lies 11 meV per atom above another structure of this formula, one from Alexandria in space group I4_1/amd."]}, "run_times": {"this_property": ["r²SCAN single point (2 atoms, 8,192 k-points): 14 s on 4 vCPUs (Intel Xeon).", "r²SCAN single point, 7 runs: from 26 s to 2.0 min (both of those: 8 atoms, 2,048 k-points) on 16 vCPUs, summing to 5.8 min.", "phonopy, phonon spectrum and thermal properties from given force constants (2 atoms): 2 s on 4 vCPUs (AMD EPYC).", "phonopy, phonon density of states from given force constants (2 atoms): 2 s on 4 vCPUs (AMD EPYC).", "phonopy, phonon dispersion from given force constants (2 atoms): 2 s on 4 vCPUs (AMD EPYC).", "Together these used 94 vCPU-minutes."]}}